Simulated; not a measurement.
{"formula": "RbAu4In6", "space_group": "P-6m2", "property": "Bader charges", "method": {"name": "r²SCAN, with Bader's analysis of the density", "program": "our DFT code", "known_error": "In our tests on over 100 crystals, our DFT code's and VASP's mean charges of an element differed by 0.01 e in the median, and by about 0.3 e at most, in perchlorates, where our DFT code's match a calculation with all the electrons."}, "notes": ["Sites are numbered by element in the order of the structure's list, and are given only where an element's atoms differ by 0.05 e or more.", "A Bader charge is not an oxidation state: in a salt it's usually smaller, and in an alloy it also counts how the atoms share the space.", "Our own script averages the atoms' charges, and gives any maximum of the density on a bond between two like atoms of a non-metal or metalloid to those atoms.", "Electrons between the atoms, as in an electride, count as an atom's unless the density has a maximum there.", "The values leave out spin–orbit coupling."], "structure": {"cell": {"a": 8.13, "c": 4.536}, "sites": [["Rb", "1a", 0, 0, 0], ["Au", "1c", "1/3", "2/3", 0], ["Au", "3k", 0.7944, 0.2056, 0.5], ["In", "3j", 0.535, 0.465, 0], ["In", "3k", 0.1974, 0.8026, 0.5]], "relaxed_in": "r²SCAN", "starting_structure": "a measured one from the Crystallography Open Database"}, "values": {"mean_charges_e": {"Rb": 0.73, "Au": -0.92, "In": 0.49}, "charges_of_unlike_sites_e": {"Au1": -1.18, "Au2": -0.84, "In1": 0.53, "In2": 0.46}, "mean_basin_volumes_Å3": {"Rb": 24.9, "Au": 26.2, "In": 21.6}}, "ground_state": {"method": "r²SCAN", "program": "our DFT code", "energy_above_hull_meV_per_atom": 4, "magnetic_order": "none"}, "run_times": {"this_property": ["Our DFT code, r²SCAN single point with Bader charges (11 atoms, 396 k-points): 41 s on 4 vCPUs (AMD EPYC)."]}}